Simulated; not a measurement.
{"material": "amorphous SiO₂/largely crystalline HfO₂ with an oxide layer of 75% Nb and 25% Zr", "family": "dipole layers between amorphous silica and largely crystalline hafnia", "design": {"dopant": "Nb", "codopant": "Zr", "share": 25}, "added_cations_1e14_per_cm2": {"Nb": 5.44, "Zr": 1.81}, "method": "Learned potentials made this structure. NEP89 quenched the two films, and PET-MAD relaxed them, and then, with every mass set to 25 u, melted the middle of the stack at 5000 K, held it at 3200 K for 4.5 ps, cooled it to 1400 K in 9 ps and then to 100 K, and relaxed it. r²SCAN at 500 eV (PAW, Γ point, dipole correction) then relaxed it for up to 12 steps, towards 0.12 eV/Å. Atoms tagged 0 stayed where the potentials put them, and those tagged 2 moved as one body. The undoped stacks' and crystalline oxides' values were calculated beforehand in the DFT code, with the same PAW files. A threshold shift is the vacuum step of a blank, which is the same stack with a layer of HfO₂, less this stack's.", "check_against_measurements": "This method missed its check: for six elements, differences between mean shifts were 0.32 V off, where 0.25 was allowed and predicting no change gives 0.44. That supports a large change's direction, and not its size. The other quantities are unchecked. No measured shift was compared for Nb. No measured shift was compared for Zr.", "limits": "There is no silicon channel, gate metal or fixed charge, and the layer was put at the interface by hand. The potentials have no explicit long-range electrostatics. PET-MAD's energies favour large dipoles more than r²SCAN's do, so it probably exaggerates differences between layers. The slab's free faces can set its gap. The melt's height is fixed by an assumed volume for each oxide, which the added thickness mostly repeats.", "note": "This is one small glass. Its step scatters from glass to glass by 0.6 to 1.2 V, depending on the layer, so only the mean of many is a prediction. A state's shares are as the DFT code divides it among the atoms, and another division would give other shares.", "zero_of_the_shifts": "The blank only adds HfO₂ to HfO₂, which should shift nothing, yet its vacuum step lies 0.26 ± 0.05 V from that of the stack with no layer, for an unknown cause. So the zero of these shifts is unsure by about that much, and those from the blank were mostly more negative than the measured ones. This layer's mean shift is negative from the blank and positive from the stack with no layer, so the calculation doesn't show which way it moves a threshold.", "threshold_shift_of_all_cells_V": {"mean": -0.156, "standard_error": 0.06, "cells": 126, "mean_from_the_stack_with_no_layer": 0.112}, "r2SCAN": {"vacuum_step_hafnia_less_silica_eV": 0.164, "slab_gap_eV": 3.121, "highest_filled_state_shares": {"O": 0.95, "Si": 0.0, "Hf": 0.05, "Nb": 0.0, "Zr": 0.0}, "lowest_empty_state_shares": {"O": 0.31, "Si": 0.0, "Hf": 0.01, "Nb": 0.67, "Zr": 0.01}, "threshold_shift_V": -1.772, "largest_force_left_eV_per_angstrom": 0.081, "dopants": {"Nb": {"effective_coordination_number": 4.44, "oxygen_bond_angstrom": 1.893, "share_of_its_oxygens_on_Si": 0.22, "share_of_its_oxygens_on_Hf": 0.43}, "Zr": {"effective_coordination_number": 4.53, "oxygen_bond_angstrom": 2.033, "share_of_its_oxygens_on_Si": 0.4, "share_of_its_oxygens_on_Hf": 0.4}}, "Si_O_Si_bridges": 43, "oxygens_on_one_Si": 10, "O_O_bonds": 0}, "structure_from_the_learned_potentials": {"cell_angstrom": [10.5, 10.5, 30.0], "elements": "O O O Si O Si O Si O O O Si Si O Si O Si O O Si O O O Si Si O O O Si Si O Si O Si O Si O Si O Si O O Si O Si O O O O Si O O O O O O O O O O Si O Si O Si O O O O O Si O Hf Hf O Hf O O O O O O Hf O Hf Hf O Hf O Hf O O O O O Hf Hf Hf O O Hf O Hf O O O O Hf Hf O O O Hf O O O Hf O O Hf O O O Hf O O O O O O Hf O Hf O O O Hf O O Hf O O Hf O O Nb O O O O O O O Nb O O Zr O Nb O O Nb Zr Nb O O O O O Nb O", "tags": "111010011010001111101001000000111001010101100100101101010011110010001110222112122122121111221112111212121121212122121122212221212111212212121221111111111111111111111111111", "positions_angstrom": [[2.365, 6.068, 10.146], [0.953, 2.62, 11.446], [4.58, 0.094, 9.941], [3.048, 6.274, 8.661], [5.82, 4.281, 12.786], [3.704, 4.766, 6.196], [3.866, 1.414, 7.706], [3.369, 10.371, 10.99], [1.112, 9.448, 14.33], [5.513, 8.206, 5.581], [4.289, 6.32, 12.371], [8.765, 9.824, 6.514], [5.03, 0.634, 8.523], [2.208, 0.648, 5.757], [3.484, 7.669, 12.72], [3.496, 0.809, 15.166], [5.647, 7.73, 9.016], [7.692, 9.714, 11.176], [8.453, 1.532, 10.068], [8.962, 6.721, 6.705], [0.023, 5.538, 11.39], [8.94, 5.704, 7.984], [10.147, 10.12, 5.669], [1.201, 6.635, 11.167], [7.987, 1.631, 8.5], [7.657, 6.452, 5.734], [0.04, 3.918, 9.142], [5.44, 9.821, 7.631], [5.764, 9.775, 6.024], [8.961, 4.293, 8.781], [3.635, 8.975, 11.752], [7.482, 8.192, 11.809], [0.713, 1.546, 8.909], [3.611, 1.467, 6.106], [2.461, 5.691, 5.593], [3.532, 4.811, 16.152], [8.666, 0.412, 7.703], [8.883, 5.46, 11.387], [1.766, 6.825, 7.839], [0.783, 10.463, 9.188], [6.324, 6.992, 7.778], [8.277, 4.495, 10.208], [2.606, 2.688, 11.538], [6.371, 1.542, 8.573], [6.106, 6.777, 6.173], [8.78, 8.314, 13.008], [8.414, 3.063, 7.851], [5.112, 5.533, 5.77], [1.974, 10.193, 10.23], [1.471, 6.856, 6.23], [6.204, 8.038, 10.393], [9.869, 9.93, 9.697], [4.819, 0.511, 5.429], [0.46, 8.025, 10.916], [8.879, 8.308, 7.11], [3.208, 3.842, 12.462], [3.632, 4.993, 7.816], [3.628, 3.132, 5.783], [1.918, 7.115, 12.619], [9.916, 0.268, 12.095], [8.937, 0.161, 10.811], [8.178, 6.867, 11.123], [1.202, 9.896, 6.176], [1.726, 8.403, 5.696], [4.336, 4.841, 13.064], [1.096, 9.805, 7.78], [4.09, 7.516, 8.859], [7.354, 10.024, 5.697], [4.131, 4.993, 14.648], [2.67, 3.067, 9.912], [1.019, 2.848, 9.8], [10.402, 6.494, 5.963], [4.096, 9.42, 24.137], [9.352, 9.415, 24.149], [5.242, 0.667, 24.571], [2.931, 9.488, 20.465], [1.652, 4.102, 20.915], [0.316, 2.415, 22.752], [5.209, 0.771, 17.136], [5.568, 5.919, 22.752], [5.238, 4.169, 24.566], [4.7, 4.53, 17.24], [4.092, 5.916, 24.136], [8.098, 2.415, 22.566], [5.623, 0.569, 19.316], [1.434, 0.667, 23.034], [6.945, 4.072, 20.903], [2.102, 7.402, 17.827], [9.326, 4.363, 20.199], [7.993, 6.079, 20.391], [0.319, 9.416, 22.754], [8.094, 5.918, 22.565], [6.839, 2.254, 19.024], [8.012, 7.013, 18.304], [3.788, 6.938, 18.986], [1.428, 7.665, 23.03], [5.686, 4.004, 18.901], [3.078, 2.439, 20.46], [6.17, 5.902, 19.335], [2.802, 0.671, 24.51], [0.501, 0.569, 18.983], [10.496, 7.661, 24.564], [2.868, 5.836, 20.457], [5.238, 7.667, 24.568], [4.157, 4.228, 20.329], [6.946, 0.626, 20.935], [8.056, 0.667, 24.528], [5.767, 7.754, 18.613], [4.093, 2.416, 24.139], [1.67, 0.679, 20.787], [2.841, 5.913, 22.548], [9.478, 0.634, 20.523], [1.43, 4.165, 23.032], [2.847, 9.428, 22.549], [6.391, 10.008, 14.715], [5.574, 9.42, 22.757], [8.278, 2.395, 20.418], [6.2, 2.712, 14.867], [2.799, 4.168, 24.505], [9.35, 2.412, 24.149], [0.313, 5.914, 22.749], [9.315, 7.632, 20.478], [8.053, 7.667, 24.522], [6.684, 4.167, 23.048], [10.495, 4.164, 24.567], [1.445, 0.689, 17.092], [2.846, 2.414, 22.548], [5.774, 7.872, 16.528], [2.799, 7.669, 24.5], [4.519, 9.296, 19.23], [8.338, 9.372, 20.429], [8.03, 1.345, 16.491], [9.348, 5.913, 24.148], [6.975, 9.475, 18.826], [8.052, 4.166, 24.522], [8.102, 9.424, 22.566], [0.434, 4.065, 19.078], [10.5, 0.664, 24.569], [2.132, 7.672, 21.015], [6.688, 0.668, 23.052], [9.511, 9.703, 18.439], [5.572, 2.417, 22.758], [6.683, 7.668, 23.049], [1.724, 2.448, 18.896], [4.263, 2.229, 18.767], [6.39, 1.084, 15.734], [3.009, 8.886, 16.774], [6.342, 7.976, 12.987], [9.616, 2.297, 18.62], [4.2, 0.734, 20.778], [6.788, 7.784, 20.89], [8.374, 8.464, 15.711], [0.209, 7.462, 17.074], [8.782, 3.249, 16.948], [7.416, 4.212, 17.554], [1.609, 9.293, 18.986], [0.041, 8.984, 12.67], [8.46, 4.761, 12.772], [6.711, 8.084, 14.914], [3.268, 1.227, 11.894], [6.982, 6.03, 14.858], [7.225, 4.379, 14.124], [3.058, 1.777, 17.027], [2.766, 9.622, 15.158], [3.778, 8.296, 14.185], [8.68, 3.56, 15.084], [2.605, 3.466, 16.187], [1.418, 5.831, 19.035], [10.22, 4.406, 17.247], [9.108, 8.193, 17.432], [2.671, 6.123, 16.464]]}, "structure_after_r2SCAN": {"cell_angstrom": [10.5, 10.5, 30.0], "elements": "O O O Si O Si O Si O O O Si Si O Si O Si O O Si O O O Si Si O O O Si Si O Si O Si O Si O Si O Si O O Si O Si O O O O Si O O O O O O O O O O Si O Si O Si O O O O O Si O Hf Hf O Hf O O O O O O Hf O Hf Hf O Hf O Hf O O O O O Hf Hf Hf O O Hf O Hf O O O O Hf Hf O O O Hf O O O Hf O O Hf O O O Hf O O O O O O Hf O Hf O O O Hf O O Hf O O Hf O O Nb O O O O O O O Nb O O Zr O Nb O O Nb Zr Nb O O O O O Nb O", "tags": "111010011010001111101001000000111001010101100100101101010011110010001110222112122122121111221112111212121121212122121122212221212111212212121221111111111111111111111111111", "positions_angstrom": [[2.374, 6.125, 10.148], [1.051, 2.696, 11.494], [4.619, 0.058, 9.94], [3.048, 6.274, 8.661], [6.114, 4.297, 12.576], [3.704, 4.766, 6.196], [3.866, 1.414, 7.706], [3.406, 10.298, 10.998], [1.176, 9.569, 14.403], [5.513, 8.206, 5.581], [4.418, 6.312, 12.452], [8.765, 9.824, 6.514], [5.03, 0.634, 8.523], [2.208, 0.648, 5.757], [3.532, 7.629, 12.8], [3.919, 0.708, 15.165], [5.645, 7.69, 9.04], [7.734, 9.628, 11.169], [8.454, 1.476, 10.064], [8.962, 6.721, 6.705], [0.062, 5.576, 11.284], [8.94, 5.704, 7.984], [10.147, 10.12, 5.669], [1.254, 6.67, 11.252], [7.987, 1.631, 8.5], [7.657, 6.452, 5.734], [0.04, 3.918, 9.142], [5.44, 9.821, 7.631], [5.764, 9.775, 6.024], [8.961, 4.293, 8.781], [3.66, 8.89, 11.733], [7.459, 8.148, 11.856], [0.722, 1.541, 9.004], [3.611, 1.467, 6.106], [2.461, 5.691, 5.593], [4.127, 4.681, 16.126], [8.666, 0.412, 7.703], [8.943, 5.41, 11.395], [1.766, 6.825, 7.839], [0.818, 10.448, 9.21], [6.324, 6.992, 7.778], [8.273, 4.508, 10.196], [2.716, 2.692, 11.525], [6.371, 1.542, 8.573], [6.106, 6.777, 6.173], [8.69, 8.299, 13.166], [8.414, 3.063, 7.851], [5.112, 5.533, 5.77], [2.05, 10.118, 10.171], [1.471, 6.856, 6.23], [6.232, 7.939, 10.416], [9.916, 9.888, 9.723], [4.819, 0.511, 5.429], [0.52, 8.105, 11.201], [8.879, 8.308, 7.11], [3.467, 3.79, 12.416], [3.632, 4.993, 7.816], [3.628, 3.132, 5.783], [2.033, 6.926, 12.682], [9.869, 0.267, 12.145], [8.956, 0.11, 10.818], [8.197, 6.81, 11.272], [1.202, 9.896, 6.176], [1.726, 8.403, 5.696], [4.634, 4.791, 12.983], [1.096, 9.805, 7.78], [4.09, 7.516, 8.859], [7.354, 10.024, 5.697], [4.707, 4.77, 14.602], [2.708, 3.076, 9.891], [1.048, 2.879, 9.841], [10.402, 6.494, 5.963], [4.633, 9.304, 24.109], [9.89, 9.299, 24.121], [5.78, 0.551, 24.543], [3.463, 9.375, 20.445], [2.175, 3.956, 20.856], [0.854, 2.299, 22.724], [5.726, 0.694, 17.097], [6.106, 5.803, 22.724], [5.776, 4.054, 24.538], [5.321, 4.392, 17.178], [4.629, 5.8, 24.108], [8.636, 2.299, 22.538], [6.165, 0.451, 19.301], [1.971, 0.551, 23.006], [7.494, 3.934, 20.856], [2.699, 7.271, 17.758], [9.889, 4.276, 20.149], [8.576, 5.968, 20.356], [0.857, 9.301, 22.726], [8.631, 5.803, 22.537], [7.374, 2.127, 18.986], [8.625, 6.917, 18.31], [4.346, 6.811, 18.972], [1.966, 7.55, 23.002], [6.244, 3.898, 18.913], [3.603, 2.32, 20.432], [6.731, 5.799, 19.324], [3.34, 0.556, 24.482], [1.009, 0.437, 18.984], [11.033, 7.545, 24.536], [3.387, 5.721, 20.418], [5.776, 7.551, 24.54], [4.685, 4.122, 20.303], [7.491, 0.523, 20.905], [8.594, 0.551, 24.5], [6.335, 7.656, 18.625], [4.631, 2.3, 24.111], [2.196, 0.579, 20.773], [3.379, 5.797, 22.519], [10.033, 0.5, 20.489], [1.967, 4.049, 23.004], [3.385, 9.312, 22.521], [6.918, 9.97, 14.668], [6.111, 9.304, 22.729], [8.81, 2.283, 20.375], [6.561, 2.569, 14.713], [3.336, 4.052, 24.477], [9.888, 2.297, 24.121], [0.851, 5.798, 22.721], [9.871, 7.525, 20.518], [8.591, 7.552, 24.494], [7.221, 4.052, 23.02], [11.033, 4.048, 24.538], [2.001, 0.48, 16.921], [3.384, 2.299, 22.52], [6.384, 7.831, 16.531], [3.337, 7.553, 24.472], [5.064, 9.175, 19.234], [8.875, 9.24, 20.415], [8.547, 1.325, 16.392], [9.885, 5.797, 24.12], [7.522, 9.387, 18.806], [8.59, 4.05, 24.494], [8.64, 9.309, 22.538], [0.979, 3.921, 19.021], [11.037, 0.548, 24.541], [2.652, 7.556, 20.968], [7.226, 0.552, 23.023], [10.062, 9.579, 18.379], [6.11, 2.301, 22.73], [7.221, 7.552, 23.021], [2.265, 2.258, 18.806], [4.807, 2.137, 18.757], [6.887, 1.012, 15.679], [3.528, 8.794, 16.757], [6.343, 7.991, 13.049], [10.143, 2.192, 18.607], [4.732, 0.63, 20.753], [7.33, 7.688, 20.839], [8.922, 8.382, 15.671], [0.816, 7.409, 16.979], [9.289, 3.196, 16.883], [8.034, 4.167, 17.677], [2.16, 9.222, 18.959], [0.001, 9.054, 12.908], [8.716, 4.559, 12.731], [7.194, 8.025, 14.844], [3.284, 1.184, 11.856], [7.331, 6.014, 14.713], [7.426, 4.299, 14.064], [3.622, 1.69, 17.024], [2.847, 9.73, 15.356], [3.672, 8.356, 14.212], [8.931, 3.638, 15.087], [3.16, 3.369, 16.2], [1.984, 5.676, 18.951], [10.826, 4.22, 17.15], [9.679, 8.078, 17.352], [3.306, 6.019, 16.401]]}, "run_times": ["melt and quench of 2 cells with the learned potential PET-MAD, 64 runs (171 atoms): 4,089 to 6,558 s each on 4 vCPUs (AMD EPYC).", "r²SCAN relaxation, 128 runs (171 atoms): 105 to 1,025 s each on 16 vCPUs (AMD EPYC, Intel Xeon).", "HSE06 single point, 4 runs (171 atoms): 503 to 756 s each on 16 vCPUs (AMD EPYC)."]}